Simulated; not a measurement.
{"series": "A free film of polar orthorhombic (Pca2₁) Hf0.5Zr0.5O2 with (001) faces, 6 layers of cations thick, at -1.5% biaxial strain", "what_changes": "what cancels the polarisation's bound charge", "about": "These values are gathered from the members' own records, and the series may have further members that aren't given here. A pair of members is compared in the methods that have both. The methods disagree on it if two put it in opposite orders, each by more than any stated margin, and it's otherwise too close to tell if one is within that margin. Signs are counted likewise. A percentage is null where the mean size is within the margin. Agreement between methods doesn't show that they're right.", "quantities": [{"quantity": "the film's gap, in eV", "methods_and_checks": [{"for": ["nothing"], "about": "Single points, in VASP unless another code is named, on r²SCAN+rVV10 structures that the learned potential PET-MAD searched, at 0 K with static nuclei. One-shot HSE06 is HSE06's energy and levels on r²SCAN+rVV10's orbitals, without self-consistency. The crystals' ionisation energies in HSE06, one-shot or self-consistent, against 9 from photoemission on oxides and GaN: 7% off on average (our mark is 10%), and 3 are too large in size; the changes between them are 71% off (mark 50%), and 24 of 27 go the right way. This missed our marks. A search with twice the effort, from another seed, found a lower form, by over 0.02 J/m², in 0 of 40 bare films that keep their phase. The largest gain was 0.00 J/m², or 0% of their mean surface energy. The records give the forms so found, but a film with no such start may have missed as much. One-shot gaps are wider than self-consistent ones by 10% in TiO2, 32% in CeO2, and within 5% of them in our other compounds that had both."}, {"for": ["1 × (OH⁻ added on the polarisation's positive face and H⁺ added on its negative one)"], "about": "Single points, in VASP unless another code is named, on r²SCAN+rVV10 structures that the learned potential PET-MAD searched, at 0 K with static nuclei. One-shot HSE06 is HSE06's energy and levels on r²SCAN+rVV10's orbitals, without self-consistency. The crystals' ionisation energies in HSE06, one-shot or self-consistent, against 9 from photoemission on oxides and GaN: 7% off on average (our mark is 10%), and 3 are too large in size; the changes between them are 71% off (mark 50%), and 24 of 27 go the right way. This missed our marks. A search with twice the effort, from another seed, found a lower form, by over 0.02 J/m², in 3 of 34 films with an ending or moved ions that keep their phase. The largest gain was 0.09 J/m², or 8% of their mean surface energy. The records give the forms so found, but a film with no such start may have missed as much. With hydrogen on the faces, the levels depend on which of several nearly tied arrangements is lowest. In 33 of our first 94 watered films with several forms, those within 0.1 eV of each other differed by over 0.5 eV in the vacuum's step, and by up to 1.9 eV, or 30% of an ionisation energy. One-shot gaps are wider than self-consistent ones by 10% in TiO2, 32% in CeO2, and within 5% of them in our other compounds that had both."}], "members": [{"member": "nothing", "note": "It has left its phase, as it was cut, and its middle fits the monoclinic (P2₁/c) crystal.", "r²SCAN+rVV10": 4.22, "one-shot HSE06": 5.42, "HSE06": 5.31}, {"member": "1 × (OH⁻ added on the polarisation's positive face and H⁺ added on its negative one)", "r²SCAN+rVV10": 3.51, "one-shot HSE06": 4.78, "HSE06": 4.75}], "agreement": {"margin": 0.05, "all methods": {"on_each_member's_sign": {"agree": 2, "disagree": 0}, "on_each_pair's_order": {"agree": 1, "disagree": 0}}, "one-shot HSE06 against r²SCAN+rVV10": {"on_each_member's_sign": {"agree": 2, "disagree": 0}, "on_each_pair's_order": {"agree": 1, "disagree": 0}, "mean_difference": 1.24, "mean_absolute_difference_as_percent_of_the_mean_size": 32.0, "mean_absolute_difference_in_changes_between_members_as_percent_of_their_mean_size": 9.9}, "HSE06 against r²SCAN+rVV10": {"on_each_member's_sign": {"agree": 2, "disagree": 0}, "on_each_pair's_order": {"agree": 1, "disagree": 0}, "mean_difference": 1.17, "mean_absolute_difference_as_percent_of_the_mean_size": 30.1, "mean_absolute_difference_in_changes_between_members_as_percent_of_their_mean_size": 21.1}}}, {"quantity": "the vacuum's level beside the polarisation's negative face, over that beside its positive one, in eV", "methods_and_checks": [{"for": ["nothing"], "about": "Single points, in VASP unless another code is named, on r²SCAN+rVV10 structures that the learned potential PET-MAD searched, at 0 K with static nuclei. One-shot HSE06 is HSE06's energy and levels on r²SCAN+rVV10's orbitals, without self-consistency. It hasn't been checked against measurements. A search with twice the effort, from another seed, found a lower form, by over 0.02 J/m², in 0 of 40 bare films that keep their phase. The largest gain was 0.00 J/m², or 0% of their mean surface energy. The records give the forms so found, but a film with no such start may have missed as much."}, {"for": ["1 × (OH⁻ added on the polarisation's positive face and H⁺ added on its negative one)"], "about": "Single points, in VASP unless another code is named, on r²SCAN+rVV10 structures that the learned potential PET-MAD searched, at 0 K with static nuclei. One-shot HSE06 is HSE06's energy and levels on r²SCAN+rVV10's orbitals, without self-consistency. It hasn't been checked against measurements. A search with twice the effort, from another seed, found a lower form, by over 0.02 J/m², in 3 of 34 films with an ending or moved ions that keep their phase. The largest gain was 0.09 J/m², or 8% of their mean surface energy. The records give the forms so found, but a film with no such start may have missed as much. With hydrogen on the faces, the levels depend on which of several nearly tied arrangements is lowest. In 33 of our first 94 watered films with several forms, those within 0.1 eV of each other differed by over 0.5 eV in the vacuum's step, and by up to 1.9 eV, or 30% of an ionisation energy."}], "members": [{"member": "nothing", "note": "It has left its phase, as it was cut, and its middle fits the monoclinic (P2₁/c) crystal.", "r²SCAN+rVV10": 0.0, "r²SCAN": 0.0, "PBEsol": 0.0, "LDA": 0.0}, {"member": "1 × (OH⁻ added on the polarisation's positive face and H⁺ added on its negative one)", "r²SCAN+rVV10": 0.46, "r²SCAN": 0.46, "PBEsol": 0.42, "LDA": 0.42}], "agreement": {"margin": 0.05, "all methods": {"on_each_member's_sign": {"agree": 1, "disagree": 0, "too_close_to_tell": 1}, "on_each_pair's_order": {"agree": 1, "disagree": 0}}, "r²SCAN against r²SCAN+rVV10": {"on_each_member's_sign": {"agree": 1, "disagree": 0, "too_close_to_tell": 1}, "on_each_pair's_order": {"agree": 1, "disagree": 0}, "mean_difference": 0.0, "mean_absolute_difference_as_percent_of_the_mean_size": 0.0, "mean_absolute_difference_in_changes_between_members_as_percent_of_their_mean_size": 0.0}, "PBEsol against r²SCAN+rVV10": {"on_each_member's_sign": {"agree": 1, "disagree": 0, "too_close_to_tell": 1}, "on_each_pair's_order": {"agree": 1, "disagree": 0}, "mean_difference": -0.02, "mean_absolute_difference_as_percent_of_the_mean_size": 8.7, "mean_absolute_difference_in_changes_between_members_as_percent_of_their_mean_size": 8.7}, "LDA against r²SCAN+rVV10": {"on_each_member's_sign": {"agree": 1, "disagree": 0, "too_close_to_tell": 1}, "on_each_pair's_order": {"agree": 1, "disagree": 0}, "mean_difference": -0.02, "mean_absolute_difference_as_percent_of_the_mean_size": 8.7, "mean_absolute_difference_in_changes_between_members_as_percent_of_their_mean_size": 8.7}}}]}